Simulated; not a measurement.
{"formula": "Tl2NpCl6", "space_group": "P2_1/c", "property": "relaxed structure and formation energy", "method": {"name": "r²SCAN+rVV10", "program": "dft", "known_error": "On compounds of Pa to Cm in our tests, with or without rVV10, it missed over 50 measured formation enthalpies by 0.07 to 0.08 eV per atom and 147 volumes by 2.2% on average."}, "notes": ["A learned potential took the relaxation's first steps, and DFT finished it. No distortion of lower symmetry was looked for, except any that an order of spins or orbitals brings, so the crystal may be unstable against one.", "The values with spin–orbit coupling rest on a further run, with no atom moved and the spins started along c. All the others leave it out. With Pa to Cm we haven't tested the coupling's effect on the formation energy against measurement, and it can differ much between functionals and between programs.", "The hull is built from a list of measured and predicted phases of these elements, in the same method. Most of those were relaxed by a learned potential and then loosely by DFT, which in a few left the potential's cell as it was.", "In our tests the cohesive energies of Th to Cm missed by up to 1 eV per atom.", "Without spin–orbit coupling, which lowers free atoms of Tl, Pb, Bi and Po, the cohesive energy is too high.", "A label such as Cl1 counts that element's sites, in the structure's order.", "The formation energy is relative to hcp Tl, α-Np and Cl₂ molecules.", "A partly filled 5f shell has several states in r²SCAN, and a calculation can end in one that is up to 0.1 eV per atom above the lowest, with another gap and another ranking of the magnetic orders.", "The moments on neptunium are the spins alone, without the orbital moment, which opposes the spin and is usually as large or larger. The real moments on neptunium, and their order, may be quite different, or they may vanish.", "Neptunium has no stable isotope, so this crystal is radioactive.", "With spin–orbit coupling a gap in r²SCAN+rVV10 is usually too narrow, so it needn't be nearer the real one than the gap without.", "r²SCAN+rVV10 can choose the wrong magnetic order, or give one to a crystal that really has none."], "caution": "Some of these results are doubtful; see the notes after them.", "structure": {"cell": {"a": 7.159, "b": 7.287, "c": 12.376, "beta": 124.49}, "sites": [["Tl", "4e", 0.2675, 0.0542, 0.7537], ["Np", "2a", 0, 0, 0], ["Cl", "4e", 0.184, 0.0052, 0.2513], ["Cl", "4e", 0.2354, 0.7086, 0.0309], ["Cl", "4e", 0.3269, 0.2061, 0.0338]], "relaxed_in": "r²SCAN+rVV10", "before_relaxation": {"source": "a calculated one from the Alexandria database", "space_group": "P2_1/c", "cell": {"a": 7.454, "b": 8.236, "c": 12.278, "beta": 121.96}, "sites": [["Tl", "4e", 0.2966, 0.0864, 0.7604], ["Np", "2a", 0, 0, 0], ["Cl", "4e", 0.1112, 0.0477, 0.2382], ["Cl", "4e", 0.2257, 0.7345, 0.0665], ["Cl", "4e", 0.332, 0.1666, 0.0421]]}}, "values": {"formation_energy_eV_per_atom": -1.813, "energy_above_hull_meV_per_atom": 0, "cohesive_energy_eV_per_atom": 3.76, "band_gap_eV": 1.79, "gap_is_direct": true, "least_direct_gap_eV": 1.79, "density_g_per_cm3": 5.36, "volume_Å3_per_atom": 29.56, "magnetic_order": "ferromagnetic", "kind_of_order_is_decided_in_this_method": false, "net_moment_μB_per_formula_unit": 3.0, "formation_energy_with_spin_orbit_eV_per_atom": -1.769, "band_gap_with_spin_orbit_eV": 1.62, "dimensions_of_bonding": 3, "is_polar": false, "nearest_neighbours_Å": {"Np–Cl": 2.6, "Tl–Cl": 3.21}, "neighbours": {"Tl": "8 Cl at 3.21 to 3.50 Å [1 more Cl at 3.99 Å]", "Np": "6 Cl (4 at 2.60 and 2 at 2.61 Å) [NpCl₆ octahedron]", "Cl1": "1 Np at 2.60 Å and 2 Tl at 3.23 and 3.26 Å", "Cl2": "1 Np at 2.60 Å and 3 Tl (1 at 3.26, 1 at 3.47 and 1 at 3.50 Å)", "Cl3": "1 Np at 2.61 Å and 3 Tl (1 at 3.21, 1 at 3.43 and 1 at 3.46 Å)"}, "lowest_mixture_of_other_formulas": [{"formula": "Tl2Cl3", "space_group": "Pnma", "share_of_atoms": 0.556, "formation_energy_eV_per_atom": -1.147, "structure_is_from": "the Materials Project"}, {"formula": "NpCl3", "space_group": "P6_3/m", "share_of_atoms": 0.444, "formation_energy_eV_per_atom": -2.533, "structure_is_from": "the Materials Project"}], "energy_above_that_mixture_meV_per_atom": -51}, "notes_on_the_results": {"notes": ["The crystal's relaxation moved far from the starting structure.", "Through its 8 Cl, Tl shares a face with 1 Np, edges with 4 Tl and 2 Np, and corners with 6 Tl and 1 Np. Through its 6 Cl, Np shares faces with 2 Tl, edges with 4 Tl, and corners with 2 Tl.", "The magnetic order is undecided, since the lowest states are too close to rank with confidence. The spins lie 7.2 Å or more apart and hardly couple, so they would be paramagnetic at all but the lowest temperatures.", "The gap depends on the order: in r²SCAN+rVV10 and on the same k-points, another state, with opposed spins and no net moment, has a gap that is 0.07 eV wider.", "The band gap is direct, at the zone-boundary point k = (0, 0.5, 0.5). Both edges of the gap belong to the majority spin. The conduction bands are as low at the zone-boundary point k = (0.5, 0, 0), to within 0.01 eV. r²SCAN puts the filled 5f levels of neptunium too high and the empty ones too low, so the real gap may be much wider than r²SCAN's, as it was by 1.5 to 2 eV in our tests of three dioxides. Here k is in the reciprocal axes of the conventional cell."]}, "run_times": {"relaxation_and_ground_state": ["The learned potential PET-OMat, first guess at the structure, which DFT may not use (18 atoms): 7 s on 4 vCPUs (Intel Xeon).", "r²SCAN+rVV10 single point, 17 runs (spin-polarised): from 17 s (36 atoms, 6 k-points, light settings) to 2.9 min (36 atoms, 16 k-points, light settings) on 16 vCPUs, summing to 17 min.", "r²SCAN+rVV10 single point, 3 runs (18 atoms, light settings): from 1.8 min (12 k-points) to 2.4 min (16 k-points, spin-polarised) on 4 vCPUs (Intel Xeon), summing to 6.1 min.", "r²SCAN+rVV10 relaxation, 6 runs (spin-polarised): from 46 s (18 atoms, 24 k-points, 2 steps) to 5.2 min (18 atoms, 18 k-points, 18 steps) on 16 vCPUs, summing to 16 min.", "r²SCAN+rVV10 single point with band energies, 4 runs (18 atoms, spin-polarised): from 27 s (12 k-points, bands at 14 k-points) to 3.3 min (96 k-points, bands at 41 k-points) on 16 vCPUs, summing to 9.2 min.", "r²SCAN+rVV10+SOC single point with band energies, 2 runs (18 atoms, 12 k-points): 6.6 min (bands at 14 k-points) and 40 min (with a search for the band edges over many further k-points) on 16 vCPUs (Intel Xeon).", "Together these used 24 vCPU-hours."]}}